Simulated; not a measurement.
{"formula": "NiPd2AuAl4", "space_group": "R-3m", "property": "relaxed structure and formation energy", "method": {"name": "r²SCAN", "program": "dft", "known_error": "On alloys and other crystals with few anions or none in our tests, it missed measured formation enthalpies by 0.05 eV per atom and volumes by 1.5% on average. Its competing phases and elements may have used any of our builds. Put on one zero, their energies agreed within 0.13 meV per atom in nine of ten, but about one magnetic run in fifty ended in another state."}, "notes": ["A learned potential took the relaxation's first steps, and DFT finished it. No distortion of lower symmetry was looked for, except any that an order of spins or orbitals brings, so the crystal may be unstable against one.", "The values with spin–orbit coupling rest on a further run, with no atom moved. All the others leave it out.", "The hull is built from a list of measured and predicted phases of these elements, in the same method. Most of those were relaxed by a learned potential and then loosely by DFT, which in a few left the potential's cell as it was.", "In our tests the cohesive energies of 22 transition metals missed by 0.4 eV per atom on average, and a compound carries its elements' errors in proportion.", "The states at the Fermi level are averaged over about 0.1 eV.", "A label such as Al1 counts that element's sites, in the structure's order.", "Our list of phases has no other structure of this formula, so none was compared."], "values": {"formation_energy_eV_per_atom": -0.664, "energy_above_hull_meV_per_atom": 74, "cohesive_energy_eV_per_atom": 4.49, "band_gap_eV": 0.0, "states_at_fermi_level_per_eV_per_atom": 0.27, "unenhanced_sommerfeld_coefficient_mJ_per_K2_per_mol_of_atoms": 0.63, "density_g_per_cm3": 8.5, "volume_Å3_per_atom": 14.08, "magnetic_order": "none", "formation_energy_with_spin_orbit_eV_per_atom": -0.67, "band_gap_with_spin_orbit_eV": 0.0, "states_at_fermi_level_with_spin_orbit_per_eV_per_atom": 0.27, "dimensions_of_bonding": 3, "is_polar": false, "nearest_neighbours_Å": {"Pd–Al": 2.51, "Ni–Al": 2.52, "Au–Al": 2.68}, "neighbours": {"Ni": "8 Al (2 at 2.52 and 6 at 2.60 Å) and 6 Pd at 3.01 Å", "Pd": "8 Al at 2.51 to 2.86 Å, 3 Ni at 3.01 Å and 3 Au at 3.08 Å", "Au": "8 Al (6 at 2.68 and 2 at 2.75 Å) and 6 Pd at 3.08 Å", "Al1": "1 Ni at 2.52 Å, 4 Pd (3 at 2.60 and 1 at 2.86 Å), 3 Au at 2.68 Å and 3 Al at 3.01 Å", "Al2": "4 Pd (1 at 2.51 and 3 at 2.64 Å), 3 Ni at 2.60 Å, 1 Au at 2.75 Å and 6 Al (3 at 2.94 and 3 at 3.01 Å)"}, "lowest_mixture_of_other_formulas": [{"formula": "Pd3AuAl4", "space_group": "R3", "share_of_atoms": 0.667, "formation_energy_eV_per_atom": -0.802, "structure_is_by_analogy": true}, {"formula": "NiAl", "space_group": "Pm-3m", "share_of_atoms": 0.25, "formation_energy_eV_per_atom": -0.676, "structure_is_from": "the Materials Project"}, {"formula": "Au7Al4", "space_group": "P2_1/m", "share_of_atoms": 0.046, "formation_energy_eV_per_atom": -0.349, "structure_is_from": "our own calculations"}, {"formula": "AuAl2", "space_group": "Fm-3m", "share_of_atoms": 0.037, "formation_energy_eV_per_atom": -0.483, "structure_is_from": "the Materials Project"}], "energy_above_that_mixture_meV_per_atom": 74}, "structure": {"cell": {"a": 4.282, "c": 21.283}, "sites": [["Ni", "3a", 0, 0, 0], ["Pd", "6c", 0, 0, 0.2527], ["Au", "3b", 0, 0, 0.5], ["Al", "6c", 0, 0, 0.1183], ["Al", "6c", 0, 0, 0.3708]], "relaxed_in": "r²SCAN", "before_relaxation": {"source": "a calculated one from the Alexandria database", "space_group": "R-3m", "cell": {"a": 4.32, "c": 21.539}, "sites": [["Ni", "3a", 0, 0, 0], ["Pd", "6c", 0, 0, 0.2531], ["Au", "3b", 0, 0, 0.5], ["Al", "6c", 0, 0, 0.1182], ["Al", "6c", 0, 0, 0.3708]]}}, "notes_on_the_results": {"notes": ["The formation energy is relative to ferromagnetic fcc Ni, fcc Pd (ferromagnetic in r²SCAN, unlike the real metal; the moments lower that metal by about 10 meV per Pd atom), fcc Au and fcc Al.", "No lower state came from starting with parallel or opposed spins."]}, "run_times": {"relaxation_and_ground_state": ["The learned potential PET-OMat, first guess at the structure, which DFT may not use (8 atoms): 9 s on 4 vCPUs (AMD EPYC).", "r²SCAN single point, 7 runs: from 8 s (8 atoms, 256 k-points, light settings) to 15 s (16 atoms, 128 k-points, spin-polarised, light settings) on 4 vCPUs (AMD EPYC), summing to 84 s.", "r²SCAN single point, 2 runs (16 atoms, 128 k-points, spin-polarised, light settings): 12 to 13 s each on 16 vCPUs (AMD EPYC).", "r²SCAN relaxation (8 atoms, 392 k-points, 5 steps): 7 s on 16 vCPUs (AMD EPYC).", "r²SCAN single point with band energies (8 atoms, 500 k-points, bands at 213 k-points): 6 s on 16 vCPUs (AMD EPYC).", "r²SCAN single point with density of states (8 atoms, 196 k-points, 1,568-point k-mesh for the density of states): 13 s on 4 vCPUs (AMD EPYC).", "r²SCAN+SOC single point with density of states (8 atoms, 196 k-points, 1,568-point k-mesh for the density of states): 14 s on 16 vCPUs (AMD EPYC).", "Together these used 21 vCPU-minutes."]}}